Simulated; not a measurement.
{"formula": "Mg4In3Ga2", "space_group": "C2/m", "property": "relaxed structure and formation energy", "method": {"name": "r²SCAN", "program": "dft", "known_error": "On alloys and other crystals with few anions or none in our tests, it missed measured formation enthalpies by 0.05 eV per atom and volumes by 1.5% on average. Its competing phases and elements may have used any of our builds. Put on one zero, their energies agreed within 0.13 meV per atom in nine of ten, but about one magnetic run in fifty ended in another state."}, "notes": ["DFT took every step of the relaxation. No distortion of lower symmetry was looked for, except any that an order of spins or orbitals brings, so the crystal may be unstable against one.", "The hull is built from a list of measured and predicted phases of these elements, in the same method. Most of those were relaxed by a learned potential and then loosely by DFT, which in a few left the potential's cell as it was.", "The states at the Fermi level are averaged over about 0.1 eV.", "A label such as Mg1 counts that element's sites, in the structure's order.", "The formation energy is relative to hcp Mg, tetragonal In and α-Ga.", "Our list of phases has no other structure of this formula, so none was compared."], "caution": "Some of these results are doubtful; see the notes after them.", "values": {"formation_energy_eV_per_atom": -0.106, "energy_above_hull_meV_per_atom": 41, "cohesive_energy_eV_per_atom": 2.3, "band_gap_eV": 0.0, "states_at_fermi_level_per_eV_per_atom": 0.3, "unenhanced_sommerfeld_coefficient_mJ_per_K2_per_mol_of_atoms": 0.71, "density_g_per_cm3": 4.9, "volume_Å3_per_atom": 21.87, "magnetic_order": "none", "dimensions_of_bonding": 3, "is_polar": false, "nearest_neighbours_Å": {"Ga–Ga": 2.5, "In–Ga": 2.77, "Mg–Ga": 2.81, "Mg–In": 3.04}, "neighbours": {"Mg1": "5 Ga (1 at 2.81, 2 at 3.00 and 2 at 3.02 Å), 4 In (1 at 3.32, 2 at 3.33 and 1 at 3.55 Å) and 5 Mg (1 at 3.38, 2 at 3.50 and 2 at 3.60 Å)", "Mg2": "1 Ga at 2.83 Å, 7 In at 3.04 to 3.33 Å and 4 Mg (2 at 3.22 and 2 at 3.50 Å) [cuboctahedron]", "In1": "6 Mg (4 at 3.08 and 2 at 3.16 Å) and 4 In at 3.15 Å", "In2": "2 Ga at 2.77 Å, 8 Mg at 3.04 to 3.55 Å and 2 In at 3.15 Å", "Ga": "1 Ga at 2.50 Å, 2 In at 2.77 Å and 6 Mg at 2.81 to 3.02 Å"}, "lowest_mixture_of_other_formulas": [{"formula": "MgIn", "space_group": "P4/mmm", "share_of_atoms": 0.444, "formation_energy_eV_per_atom": -0.136, "structure_is_from": "the Materials Project"}, {"formula": "MgInGa", "space_group": "F-43m", "share_of_atoms": 0.333, "formation_energy_eV_per_atom": -0.144, "structure_is_from": "Alexandria"}, {"formula": "MgGa", "space_group": "Cmcm", "share_of_atoms": 0.222, "formation_energy_eV_per_atom": -0.173, "structure_is_by_analogy": true}], "energy_above_that_mixture_meV_per_atom": 41}, "structure": {"cell": {"a": 9.793, "b": 4.304, "c": 10.526, "beta": 117.49}, "sites": [["Mg", "4i", 0.0894, 0, 0.3956], ["Mg", "4i", 0.3608, 0, 0.1153], ["In", "2a", 0, 0, 0], ["In", "4i", 0.293, 0, 0.7753], ["Ga", "4i", 0.373, 0, 0.3895]], "relaxed_in": "r²SCAN", "before_relaxation": {"source": "a calculated one from the Alexandria database", "space_group": "C2/m", "cell": {"a": 9.537, "b": 5.284, "c": 9.165, "beta": 117.67}, "sites": [["Mg", "4i", 0.0139, 0, 0.3367], ["Mg", "4i", 0.3475, 0, 0.0479], ["In", "2a", 0, 0, 0], ["In", "4i", 0.3153, 0, 0.6892], ["Ga", "4i", 0.3519, 0, 0.3714]]}}, "notes_on_the_results": {"notes": ["The crystal's relaxation moved far from the starting structure.", "Started from a learned potential's guess instead, DFT relaxes the crystal into another form, which isn't clearly lower.", "No moments survive from a start with parallel spins."]}, "run_times": {"relaxation_and_ground_state": ["The learned potential PET-MAD, first guess at the structure, which DFT may not use (9 atoms): 14 s on 4 vCPUs (AMD EPYC).", "r²SCAN single point, 4 runs (9 atoms): from 10 s (192 k-points, light settings) to 16 s (60 k-points, spin-polarised) on 4 vCPUs (AMD EPYC), summing to 54 s.", "r²SCAN single point, 4 runs (9 atoms): from 7 s (192 k-points, spin-polarised, light settings) to 11 s (540 k-points) on 16 vCPUs (AMD EPYC), summing to 36 s.", "r²SCAN relaxation, 6 runs (9 atoms): from 8 s (75 k-points, 4 steps) to 36 s (196 k-points, 22 steps) on 16 vCPUs (AMD EPYC), summing to 1.9 min.", "r²SCAN single point with band energies (9 atoms, 240 k-points, bands at 315 k-points): 15 s on 16 vCPUs (AMD EPYC).", "Together these used 49 vCPU-minutes."]}}